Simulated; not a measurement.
{"formula": "CrNi2Pd", "space_group": "P4/mmm", "property": "magnetic ground state among collinear orders", "method": {"name": "r²SCAN", "program": "dft", "known_error": "On metals of V to Ni other than oxides and halides in our tests, it told rightly whether a magnet has a net moment or is an antiferromagnet in 82 of 96, made strong magnets' net moments 14% too large on average, and gave moments to 13 of 22 that have no magnetic order. Its competing phases and elements may have used any of our builds. Put on one zero, their energies agreed within 0.13 meV per atom in nine of ten, but about one magnetic run in fifty ended in another state."}, "notes": ["The moments are spins alone, and a site's is that within a sphere whose radius is about 0.4 of its atom's shortest bond.", "Moments that are too large can reverse the polarisation's sign, as they do in iron.", "r²SCAN puts the magnetic metals Cr, Fe and Co too low in energy beside many of their compounds, so one that has been made can seem unstable, most of all where that element is among its competing phases.", "In our tests r²SCAN made most magnetic metals' net moments too large, a few by over half. A weak moment can be several times too large, and even a large one may not be real."], "caution": "Some of these results are doubtful; see the notes after them.", "structure": {"cell": {"a": 2.595, "c": 7.298}, "sites": [["Cr", "1a", 0, 0, 0], ["Ni", "2h", 0.5, 0.5, 0.2411], ["Pd", "1b", 0, 0, 0.5]], "relaxed_in": "r²SCAN", "starting_structure": "a calculated one from the Alexandria database"}, "values": {"magnetic_order": "ferrimagnetic", "kind_of_order_is_decided_in_this_method": true, "net_moment_μB_per_formula_unit": 0.74, "magnetisation_T": 0.17, "site_moments_μB": {"Cr": [2.65, -2.71], "Ni": 0.39, "Pd": 0.07}, "spin_polarisation_at_fermi_level_percent": -41, "list_of_orders": [{"order": "the ground state's order (spins opposed in all of the Cr–Cr pairs at 2.59 Å, all at 7.30 Å and none at 7.34 Å)", "energy_meV_per_magnetic_atom": -447}, {"order": "spins opposed in all of the Cr–Cr pairs at 2.59 Å, none at 7.30 Å and none at 7.34 Å", "energy_meV_per_magnetic_atom": -366}, {"order": "spins opposed in half of the Cr–Cr pairs at 2.59 Å, none at 7.30 Å and none at 7.34 Å", "energy_meV_per_magnetic_atom": -200}, {"order": "spins opposed in none of the Cr–Cr pairs at 2.59 Å, all at 7.30 Å and none at 7.34 Å", "energy_meV_per_magnetic_atom": -30}, {"order": "parallel spins", "energy_meV_per_magnetic_atom": 0}]}, "ground_state": {"method": "r²SCAN", "program": "dft", "energy_above_hull_meV_per_atom": 98}, "notes_on_the_results": {"notes": ["By their coarse meshes of k-points, the list's energies can be several meV off.", "The polarisation is averaged over about 0.1 eV, and is negative since it favours the minority spin.", "Spins are opposed in all of the Cr–Cr pairs at 2.59 Å and in none at 3.67 Å.", "This is the lowest state found from 15 collinear starts. The list's distances and energies, per Cr, are from rougher runs with fewer k-points, on one structure close to the final one. With the two compared states relaxed and with the full k-points, this state lies 375 meV per Cr below parallel spins."]}}